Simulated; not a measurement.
{"series": "A metal's adatom takes a ligand from the terrace and desorbs (the metal and its face: Pd on Pd(111); the atoms of that element that it already has: 0; its other ligands, which are O atoms: 0; the atoms of that element on the cell's terrace: 1)", "what_changes": "the element that it takes", "about": "These values are gathered from the members' own records, and the series may have further members that aren't given here. A pair of members is compared in the methods that have both. The methods disagree on it if two put it in opposite orders, each by more than any stated margin, and it's otherwise too close to tell if one is within that margin. Signs are counted likewise. A percentage is null where the mean size is within the margin. Agreement between methods doesn't show that they're right.", "quantities": [{"quantity": "the barrier to the ligand's uptake, from the lowest earlier minimum, in eV", "methods_and_checks": ["Plane-wave PAW DFT on slabs in the DFT code, with no zero-point terms. A learned potential proposed the structures, r²SCAN+rVV10 converged them, and any other method is a single point on those. This sort of step hasn't been checked against measurements. In a related check of 14 measured bonds of H, O, Cl and I atoms to metals, r²SCAN+rVV10 overbound by a mean 12% (28% in the four with a halogen), where RPBE erred by 5%. The methods' agreement is therefore also counted without them. Each member's path starts from just one arrangement. So a difference of several tenths of an eV, or as much as a barrier itself, may only reflect the side from which the ligand comes, or a missed path."], "members": [{"member": "F", "note": "Its own record lists a doubt. The barrier counts from before a move of 1.5 Å to the path's start, whose own saddle wasn't located. ", "r²SCAN+rVV10": 0.12, "rev-vdW-DF2": 0.05, "RPBE": 0.03}, {"member": "Cl", "note": "Its own record lists a doubt. The barrier's saddle is that of the approach across the terrace, with the new bond's atoms still 3.3 Å apart. The barrier counts from before a move of 1.5 Å to the path's start, whose own saddle wasn't located. ", "r²SCAN+rVV10": 0.18, "rev-vdW-DF2": 0.15, "RPBE": 0.16}, {"member": "Br", "note": "Its own record lists a doubt. The barrier counts from before a move of 3.1 Å to the path's start, whose own saddle wasn't located. ", "r²SCAN+rVV10": 0.14, "rev-vdW-DF2": 0.14, "RPBE": 0.15}], "agreement": {"margin": 0.03, "rev-vdW-DF2 against r²SCAN+rVV10": {"on_each_member's_sign": {"agree": 3, "disagree": 0}, "on_each_pair's_order": {"agree": 1, "disagree": 0, "too_close_to_tell": 2}, "mean_difference": -0.0333, "mean_absolute_difference_as_percent_of_the_mean_size": 22.7, "mean_absolute_difference_in_changes_between_members_as_percent_of_their_mean_size": 116.7}, "RPBE against r²SCAN+rVV10": {"on_each_member's_sign": {"agree": 2, "disagree": 0, "too_close_to_tell": 1}, "on_each_pair's_order": {"agree": 1, "disagree": 0, "too_close_to_tell": 2}, "mean_difference": -0.0333, "mean_absolute_difference_as_percent_of_the_mean_size": 27.3, "mean_absolute_difference_in_changes_between_members_as_percent_of_their_mean_size": 166.7}}}, {"quantity": "the reaction energy of the ligand's uptake, to the lowest adsorbed product found, in eV", "methods_and_checks": ["Plane-wave PAW DFT on slabs in the DFT code, with no zero-point terms. A learned potential proposed the structures, r²SCAN+rVV10 converged them, and any other method is a single point on those. This sort of step hasn't been checked against measurements. In a related check of 14 measured bonds of H, O, Cl and I atoms to metals, r²SCAN+rVV10 overbound by a mean 12% (28% in the four with a halogen), where RPBE erred by 5%. The methods' agreement is therefore also counted without them."], "members": [{"member": "F", "note": "Its own record lists a doubt.", "r²SCAN+rVV10": -0.09, "rev-vdW-DF2": -0.21, "RPBE": -0.28}, {"member": "Cl", "note": "Its own record lists a doubt.", "r²SCAN+rVV10": 0.02, "rev-vdW-DF2": -0.05, "RPBE": -0.14}, {"member": "Br", "note": "Its own record lists a doubt.", "r²SCAN+rVV10": 0.01, "rev-vdW-DF2": 0.02, "RPBE": 0.03}], "agreement": {"margin": 0.03, "rev-vdW-DF2 against r²SCAN+rVV10": {"on_each_member's_sign": {"agree": 1, "disagree": 0, "too_close_to_tell": 2}, "on_each_pair's_order": {"agree": 2, "disagree": 0, "too_close_to_tell": 1}, "mean_difference": -0.06, "mean_absolute_difference_as_percent_of_the_mean_size": 166.7, "mean_absolute_difference_in_changes_between_members_as_percent_of_their_mean_size": 118.2}, "RPBE against r²SCAN+rVV10": {"on_each_member's_sign": {"agree": 1, "disagree": 0, "too_close_to_tell": 2}, "on_each_pair's_order": {"agree": 2, "disagree": 0, "too_close_to_tell": 1}, "mean_difference": -0.11, "mean_absolute_difference_as_percent_of_the_mean_size": 308.3, "mean_absolute_difference_in_changes_between_members_as_percent_of_their_mean_size": 190.9}}}, {"quantity": "the desorption energy of the lowest adsorbed product found, in eV", "methods_and_checks": ["Plane-wave PAW DFT on slabs in the DFT code, with no zero-point terms. A learned potential proposed the structures, r²SCAN+rVV10 converged them, and any other method is a single point on those. This sort of step hasn't been checked against measurements. In a related check of 14 measured bonds of H, O, Cl and I atoms to metals, r²SCAN+rVV10 overbound by a mean 12% (28% in the four with a halogen), where RPBE erred by 5%. The methods' agreement is therefore also counted without them."], "members": [{"member": "F", "note": "Its own record lists a doubt.", "r²SCAN+rVV10": 3.02, "rev-vdW-DF2": 2.74, "RPBE": 1.77}, {"member": "Cl", "note": "Its own record lists a doubt.", "r²SCAN+rVV10": 3.43, "rev-vdW-DF2": 3.19, "RPBE": 2.05}, {"member": "Br", "note": "Its own record lists a doubt.", "r²SCAN+rVV10": 3.6, "rev-vdW-DF2": 3.31, "RPBE": 2.04}], "agreement": {"margin": 0.03, "all methods but RPBE": {"on_each_member's_sign": {"agree": 3, "disagree": 0}, "on_each_pair's_order": {"agree": 3, "disagree": 0}}, "all methods": {"on_each_member's_sign": {"agree": 3, "disagree": 0}, "on_each_pair's_order": {"agree": 2, "disagree": 0, "too_close_to_tell": 1}}, "rev-vdW-DF2 against r²SCAN+rVV10": {"on_each_member's_sign": {"agree": 3, "disagree": 0}, "on_each_pair's_order": {"agree": 3, "disagree": 0}, "mean_difference": -0.27, "mean_absolute_difference_as_percent_of_the_mean_size": 8.1, "mean_absolute_difference_in_changes_between_members_as_percent_of_their_mean_size": 8.6}, "RPBE against r²SCAN+rVV10": {"on_each_member's_sign": {"agree": 3, "disagree": 0}, "on_each_pair's_order": {"agree": 2, "disagree": 0, "too_close_to_tell": 1}, "mean_difference": -1.4, "mean_absolute_difference_as_percent_of_the_mean_size": 41.7, "mean_absolute_difference_in_changes_between_members_as_percent_of_their_mean_size": 53.4}}}, {"quantity": "the reaction energy, to the product in the gas, in eV", "methods_and_checks": ["Plane-wave PAW DFT on slabs in the DFT code, with no zero-point terms. A learned potential proposed the structures, r²SCAN+rVV10 converged them, and any other method is a single point on those. This sort of step hasn't been checked against measurements. In a related check of 14 measured bonds of H, O, Cl and I atoms to metals, r²SCAN+rVV10 overbound by a mean 12% (28% in the four with a halogen), where RPBE erred by 5%. The methods' agreement is therefore also counted without them."], "members": [{"member": "F", "note": "Its own record lists a doubt.", "r²SCAN+rVV10": 2.93, "rev-vdW-DF2": 2.53, "RPBE": 1.49}, {"member": "Cl", "note": "Its own record lists a doubt.", "r²SCAN+rVV10": 3.45, "rev-vdW-DF2": 3.14, "RPBE": 1.91}, {"member": "Br", "note": "Its own record lists a doubt.", "r²SCAN+rVV10": 3.61, "rev-vdW-DF2": 3.33, "RPBE": 2.07}], "agreement": {"margin": 0.03, "all methods but RPBE": {"on_each_member's_sign": {"agree": 3, "disagree": 0}, "on_each_pair's_order": {"agree": 3, "disagree": 0}}, "all methods": {"on_each_member's_sign": {"agree": 3, "disagree": 0}, "on_each_pair's_order": {"agree": 3, "disagree": 0}}, "rev-vdW-DF2 against r²SCAN+rVV10": {"on_each_member's_sign": {"agree": 3, "disagree": 0}, "on_each_pair's_order": {"agree": 3, "disagree": 0}, "mean_difference": -0.33, "mean_absolute_difference_as_percent_of_the_mean_size": 9.9, "mean_absolute_difference_in_changes_between_members_as_percent_of_their_mean_size": 17.6}, "RPBE against r²SCAN+rVV10": {"on_each_member's_sign": {"agree": 3, "disagree": 0}, "on_each_pair's_order": {"agree": 3, "disagree": 0}, "mean_difference": -1.51, "mean_absolute_difference_as_percent_of_the_mean_size": 45.2, "mean_absolute_difference_in_changes_between_members_as_percent_of_their_mean_size": 14.7}}}]}